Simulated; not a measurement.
{"formula": "Ca2SiO4", "space_group": "Pnma", "property": "point defect", "of": {"defect": "Al on Si's site"}, "method": {"name": "HSE06 supercell at one k-point, with the atoms relaxed from where r²SCAN left them after a search in PBEsol, and corrected for its size, with r²SCAN's changes of energy in a larger supercell of 280 atoms", "program": "VASP 6.6.1, with our DFT code for the band gap and the permittivities, and pydefect 0.10.1 for the correction", "known_error": "Only two deep acceptors' levels were checked, which were 0.06 and 0.13 eV deeper than measured; it binds localised holes less deeply than our study in r²SCAN, by up to 2 eV in the widest gaps; those tests had no larger supercell and no relaxation in the hybrid."}, "notes": ["Charges from +1 to −1 were calculated, in a supercell of 112 atoms whose images lie 12.2 Å apart. There, at one mean-value k-point, away from Γ, VASP relaxed 15 defect structures with PBEsol, and then, with r²SCAN, the best at each charge that the defect held. A relaxation stops, often at its first step in the second functional, once it is predicted to gain under 4 meV more in the first or 8 meV in the second, and that gain is counted. One that runs out of steps may have up to 50 meV left. The size correction (after Kumagai and Oba) uses a static permittivity of 7.2 to 8.1 by axis.", "This Al has no valence electron left to give once the defect's charge is −1, so at +1 the further holes are on the host's atoms. Only the nearest neighbours are listed, so longer bonds may be left out.", "The remaining notes are on the crystal's structure and ground state.", "The gap in r²SCAN is typically 20 to 30% too narrow, by our tests."], "caution": "Some of these results are doubtful; see the notes after them.", "structure": {"cell": {"a": 11.206, "b": 6.748, "c": 5.075}, "sites": [["Ca", "4a", 0, 0, 0], ["Ca", "4c", 0.2193, 0.25, 0.4903], ["Si", "4c", 0.4036, 0.25, 0.9272], ["O", "4c", 0.0391, 0.25, 0.7028], ["O", "4c", 0.4073, 0.25, 0.2475], ["O", "8d", 0.1623, 0.5555, 0.297]], "relaxed_in": "r²SCAN", "starting_structure": "a measured one from the Crystallography Open Database"}, "values": {"host_band_gap_eV": 5.95, "stable_charges": [1, 0, -1], "further_charges_may_be_stable": true, "transition_levels": [{"charges": "+1/0", "above_valence_band_eV": 0.63, "below_conduction_band_eV": 5.32}, {"charges": "0/-1", "above_valence_band_eV": 1.15, "below_conduction_band_eV": 4.8}], "capture_of_a_carrier": {"charge_before": 0, "captures": "electron", "zero_phonon_line_eV": 4.8, "relaxation_energy_eV": 1.49, "mean_phonon_energy_meV": 60, "huang_rhys_factor": 24.8, "classical_barrier_to_nonradiative_capture_eV": 1.84, "emission_peak_if_radiative_eV": 3.31, "emission_width_at_300_K_eV": 0.78}}, "ground_state": {"method": "r²SCAN", "program": "our DFT code", "energy_above_hull_meV_per_atom": 0, "magnetic_order": "none"}, "notes_on_the_results": {"notes": ["VASP then relaxed the perfect cell and four of the defect's structures in HSE06, on the same lattice. The perfect cell's atoms moved by up to 0.01 Å, which gained 0.02 eV, and the defect's structures were given the same moves beforehand. The valence-band top is the perfect cell's highest level, moved by r²SCAN's step from its k-point to the true top. The gap of 5.95 eV is HSE06's by our DFT code on r²SCAN's structure, plus the 0.02 eV by which relaxing widened it at the cell's k-point.", "With r²SCAN, VASP also relaxed the states that are stable or nearly so in a larger supercell, of 280 atoms whose images lie 16.6 Å apart, and corrected them likewise. That changed their energies by 0.00 eV at 0 and +0.01 eV at −1. HSE06 wasn't run in that cell, and its energies at those charges are given the same changes.", "As the Fermi level rises through the gap, the defect's charge goes from +1 to 0, then −1. (+1/0) lies 0.63 eV above the valence-band top and 5.32 eV below the conduction-band bottom. (0/−1) lies 1.15 eV above the valence-band top and 4.80 eV below the conduction-band bottom.", "Counting from the valence-band top, the study from r²SCAN's energies, in HSE06's gap of 5.93 eV on r²SCAN's structure, has (0/−1) at 1.87 eV. That study's energy at a charge of 0 isn't plain r²SCAN's, whose self-interaction tends to spread a carrier. The trapped hole's energy is taken from its orbital, as calculated in the same structure without that carrier.", "At a charge of −1, it has 4 O at 1.74 to 1.79 Å, where Si had 4 O at 1.62 to 1.65 Å. At a charge of 0, with one unpaired electron and 95% of the atoms' spin on two O, it has 4 O at 1.70 to 1.81 Å, where Si had 4 O at 1.62 to 1.65 Å. At a charge of +1, it has 4 O at 1.66 to 1.80 Å, where Si had 4 O at 1.62 to 1.65 Å, and lies 0.4 Å off the site, and two O have formed a bond of 1.55 Å.", "The defect's own relaxation in HSE06 gained 0.03 eV at +1, 0.02 eV at 0 and 0.00 eV at −1. With self-interaction taken out, the study in r²SCAN traps a hole 1.87 eV from the valence-band top, at a charge of 0. Methods can differ by half an eV or more on such a carrier, even on one structure.", "At a charge of 0 the defect can capture an electron from the conduction-band bottom, which frees 4.80 eV. The atoms then move, by 2.4 amu^½ Å in mass-weighted distance, and give 1.49 eV to phonons, so the emission peaks at 3.31 eV. Of that relaxation, 0.38 eV is the correction for the cell's size, mostly for the ions' polarisation beyond it. The motion and its forces are only those within the cell. By the forces that set off that motion, the phonons' mean energy is 60 meV, and so the Huang–Rhys factor is 25. That makes the band 0.71 eV wide at half its height in the cold, and 0.78 eV at 300 K. The two states' parabolas cross 1.8 eV up, which is the classical barrier to capture without light. Any error in HSE06's gap passes into these energies. Stiff modes rule the phonons' mean energy, so the Huang–Rhys factor is a lower bound. In our one test, HSE06 put the emission of C in GaN 0.6 eV too low.", "No starting structure put a second hole into the first one's distortion, so a state with two may lie lower than any here, which would deepen its level or add one.", "In the study in r²SCAN, the last hole at a charge of +1 is bound hardly more deeply, if at all, than one that traps itself in the perfect crystal, which gains 0.75 eV with its self-interaction avoided. So it may belong or pass to the host, and that charge may not be stable. HSE06 often makes so wide a gap too narrow, by a few tenths of an eV or, in the widest, by over 2 eV, so levels may lie further from one edge or both than is given, and one just inside the true gap may be missed."]}, "run_times": {"this_property": ["Our DFT code, r²SCAN single point (28 atoms, 24 k-points): 14 s on 4 vCPUs (AMD EPYC).", "Our DFT code, HSE06 single point with band energies (28 atoms, 18 k-points, bands at 8 k-points): 2.5 min on 16 vCPUs (AMD EPYC).", "Our DFT code, r²SCAN single point with band energies (28 atoms, 64 k-points, bands at 4 k-points): 24 s on 4 vCPUs (AMD EPYC).", "Our DFT code, r²SCAN DFPT Γ-point phonons, permittivity and Born charges with their ground state (28 atoms, 24 k-points, further k-points of its own for the field's response): 63 s on 16 vCPUs (AMD EPYC).", "pydefect, finite-size charge corrections, 26 runs: 2 to 4 s each on 4 vCPUs, summing to 67 s.", "Its runs, timed or not, include those on the perfect crystal, and the semilocal search for the defect's structures."]}}